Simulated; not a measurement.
{"formula": "C5H14AsF3O2P2", "space_group": "P-1", "property": "band gap", "method": {"name": "HSE06, without phonons or spin–orbit coupling, but for the values that name the coupling", "program": "dft", "known_error": "In our tests on crystals of molecules or rare-gas atoms, HSE06's gap was 2 to 4.6 eV narrower than our G₀W₀'s and 3.8 narrower than one measured band gap, though 0.3 above one edge of absorption."}, "notes": ["HSE06's band edges were sought on its k-mesh, at points where the ground state's bands lie at or near their edges, and where its own levels pointed to a narrower gap. So a place that symmetry doesn't fix is usually taken from those bands, and is only rough.", "Coordinates of k are in the reciprocal axes of the conventional cell."], "values": {"band_gap_eV": 6.63, "gap_type": "indirect", "valence_top_at": "zone-boundary point k = (0.5, 0, 0.5)", "conduction_bottom_at": "near k = (0.05, 0.21, 0.35)", "least_direct_gap_eV": 6.66, "least_direct_gap_at": "zone-boundary point k = (0.5, 0, 0.5)", "band_gap_with_spin_orbit_eV": 6.62}, "structure": {"cell": {"a": 7.495, "b": 8.097, "c": 9.576, "alpha": 76.4, "beta": 78.27, "gamma": 64.69}, "sites": [["C", "2i", 0.0432, 0.4553, 0.3198], ["C", "2i", 0.1396, 0.6871, 0.0672], ["C", "2i", 0.2588, 0.9998, 0.2065], ["C", "2i", 0.2813, 0.6372, 0.3461], ["C", "2i", 0.3889, 0.3198, 0.8601], ["H", "2i", 0.0053, 0.3854, 0.2531], ["H", "2i", 0.021, 0.813, 0.1], ["H", "2i", 0.0892, 0.4245, 0.6518], ["H", "2i", 0.078, 0.6243, 0.0108], ["H", "2i", 0.0958, 0.357, 0.4171], ["H", "2i", 0.1341, 0.0537, 0.2883], ["H", "2i", 0.1383, 0.7262, 0.3971], ["H", "2i", 0.2036, 0.9911, 0.1125], ["H", "2i", 0.2558, 0.719, -0.0074], ["H", "2i", 0.2925, 0.2441, 0.8872], ["H", "2i", 0.3042, 0.4657, 0.8209], ["H", "2i", 0.3362, 0.0932, 0.1735], ["H", "2i", 0.357, 0.525, 0.4308], ["H", "2i", 0.4528, 0.3086, 0.9564], ["As", "2i", 0.3694, 0.9006, 0.6455], ["P", "2i", 0.239, 0.5223, 0.2225], ["P", "2i", 0.4274, 0.7756, 0.283], ["O", "2i", 0.4244, 0.3606, 0.1811], ["O", "2i", 0.4783, 0.2186, 0.5942], ["F", "2i", 0.1708, 0.076, 0.5513], ["F", "2i", 0.2505, 0.748, 0.6699], ["F", "2i", 0.2458, 0.9823, 0.8109]], "relaxed_in": "r²SCAN+rVV10", "starting_structure": "a measured one from the Crystallography Open Database"}, "ground_state": {"method": "r²SCAN+rVV10", "program": "dft", "energy_above_hull_meV_per_atom": 34, "band_gap_eV": 5.63, "magnetic_order": "none"}, "notes_on_the_results": {"notes": ["The gap with spin–orbit coupling is HSE06's, less the 0.01 eV that the coupling takes from the gap in r²SCAN on this structure.", "The remaining notes are on the crystal's structure and ground state.", "Its volume ends 5% smaller than in the measured structure from which it began. The calculation leaves out thermal and zero-point expansion."]}, "run_times": {"this_property": ["HSE06 single point with band energies (54 atoms, 12 k-points, bands at 10 k-points): 37 s on 16 vCPUs (Intel Xeon).", "r²SCAN single point, 2 runs (54 atoms): 5 s (3×3×3 k-mesh) and 21 s (80 k-points) on 16 vCPUs.", "r²SCAN single point with band energies, 3 runs (54 atoms, 3×3×3 k-mesh): from 12 s (bands at 69 k-points) to 28 s (bands at 108 k-points) on 16 vCPUs, summing to 63 s.", "r²SCAN+SOC single point with band energies (54 atoms, 3×3×3 k-mesh, with a search for the band edges over many further k-points): 40 s on 16 vCPUs (Intel Xeon).", "Together these used 44 vCPU-minutes.", "Of these, the runs added for a study of the band edges with spin–orbit coupling (methods run: r²SCAN, r²SCAN+SOC) used 34 vCPU-minutes.", "A calculation may also rest on runs that weren't added for it."]}}